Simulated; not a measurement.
{"formula": "NaPt2", "space_group": "Fd-3m", "property": "plasma frequency and Fermi velocity", "method": {"name": "r²SCAN", "program": "The DFT code and BoltzTraP2 26.3.1", "known_error": "In our tests on 28 metals, its plasma frequencies missed the measured ones by 13% in the median and were mostly too high, most of all in the magnets Fe and FeSn, at 1.7 and 2.6 times the measured."}, "notes": ["BoltzTraP2 interpolated the bands from 165 irreducible k-points. The sums over the Fermi surface are at 300 K, without spin–orbit coupling. The plasma frequency is Drude's, unscreened. All electrons are taken to have one mean free path λ, which isn't calculated. Correlations that make electrons heavier are left out."], "structure": {"origin_choice": 2, "cell": {"a": 7.505}, "sites": [["Na", "8a", 0.125, 0.125, 0.125], ["Pt", "16d", 0.5, 0.5, 0.5]], "relaxed_in": "r²SCAN", "starting_structure": "a measured one from the Crystallography Open Database"}, "values": {"plasma_frequency_eV": 5.59, "rms_fermi_velocity_1e5_m_per_s": 7.74, "resistivity_times_mean_free_path_1e-16_ohm_m2": 13.0}, "ground_state": {"method": "r²SCAN", "program": "dft", "energy_above_hull_meV_per_atom": 0, "magnetic_order": "none"}, "notes_on_the_results": {"notes": ["On their own k-mesh, these sums have 0.35 states per eV and atom at the Fermi level."]}, "run_times": {"this_property": ["r²SCAN single point with band energies, 5 runs (6 atoms, 432 k-points): from 6 s (bands at 35 k-points) to 21 s (bands at 320 k-points) on 4 vCPUs (AMD EPYC), summing to 61 s.", "BoltzTraP2, band interpolation and Boltzmann transport, 3 runs (6 atoms): from 8 s (4 bands, 35 irreducible k-points) to 9 s (4 bands, 165 irreducible k-points) on 4 vCPUs (AMD EPYC), summing to 25 s.", "Together these used 5.7 vCPU-minutes."]}}